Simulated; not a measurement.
{"formula": "Cu5Au6Sb", "space_group": "P2/m", "property": "Mössbauer parameters", "of": {"nucleus": "121Sb"}, "method": {"name": "r²SCAN", "program": "dft", "known_error": "In our tests its isomer shifts missed 16 measured ones by 0.5 mm/s on average, and its quadrupole couplings missed 83 measured ones of various elements, three of them Sb's, by 10% in the median."}, "notes": ["The parameters are for atoms at rest. Velocities are for the γ ray of 37.13 keV. The coupling is eQVzz, for the ground level's tabulated quadrupole moment Q of −543 mb (Stone, IAEA, INDC(NDS)-0833, 2021).", "The isomer shift is against InSb, from the density at the nucleus by a straight line that is fitted to the measured shifts of 16 sites. In our tests that line put InSb itself at +0.47 mm/s, and not at zero. How well it ranks similar crystals hasn't been tested.", "Spin–orbit coupling is left out, which can move the gradients at and beside Au and Sb. In our tests it moved some heavy elements' by next to nothing, and Bi's in Bi₂Se₃ by over half."], "caution": "Some of these results are doubtful; see the notes after them.", "structure": {"cell": {"a": 4.175, "b": 7.151, "c": 6.569, "beta": 106.21}, "sites": [["Cu", "1a", 0, 0, 0], ["Cu", "2m", 0.3237, 0, 0.663], ["Cu", "2n", 0.323, 0.5, 0.6534], ["Au", "2j", 0.5, 0.2212, 0], ["Au", "4o", 0.1783, 0.2397, 0.3442], ["Sb", "1b", 0, 0.5, 0]], "relaxed_in": "r²SCAN", "starting_structure": "a calculated one from the Alexandria database"}, "values": {"sites": {"Sb": {"isomer_shift_mm_per_s": -1.7, "quadrupole_coupling_mm_per_s": 2.48, "Vzz_1e21_V_per_m2": -5.65, "asymmetry": 0.74, "Vzz_axis": "at 69° to its shortest bond (to Au)"}}}, "ground_state": {"method": "r²SCAN", "program": "dft", "energy_above_hull_meV_per_atom": 72, "magnetic_order": "none"}, "notes_on_the_results": {"notes": ["At Sb, a coarser mesh of k-points changes the quadrupole coupling by 0.13 mm/s.", "By Löwdin's projections, Sb's valence shell holds 1.83 s and 3.71 p electrons, of which the p orbital along the axis of Vzz holds 1.27 electrons, and the two across it 1.22 each on average. These counts move charge from anions to cations, so they compare only between sites with like neighbours, and to about 0.03 electron. In our tests an imbalance of under 0.2 electron followed the gradient poorly. In a few test crystals an s electron was worth about −19 mm/s of shift, and a p electron +1."]}, "run_times": {"this_property": ["r²SCAN single point with electric field gradients, 2 runs (12 atoms): 10 s (480 k-points) and 53 s (1,050 k-points) on 16 vCPUs.", "r²SCAN single point (12 atoms, 480 k-points): 41 s on 16 vCPUs (Intel Xeon).", "Together these used 28 vCPU-minutes."]}}